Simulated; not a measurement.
{"formula": "Ca2FeN2", "space_group": "Pnma", "property": "orbital make-up of the electronic states", "method": {"name": "r²SCAN, with Löwdin's projections of the states", "program": "our DFT code", "known_error": "In our tests on 61 crystals, our DFT code and VASP agreed within 0.05 eV on a centre and 1 point on a share nine times in ten, but another choice of orbitals often changes a share by 10 to 60% of itself, and typically moves a centre by 0.1 eV, or by 0.3 for an early metal's d and 0.7 for a metal's p."}, "notes": ["Our DFT code projects the states on free atoms' orbitals, made orthogonal by Löwdin's method, and our own script averages over energy, so counts and shares are approximate.", "A shell's centre is the mean energy of the middle 80% of its filled states, over all its element's atoms, and its marks are the means around their 10% and 90% points. Its count includes its share of the bonds, so a formally empty shell has one too.", "What a shell has below the lowest energy that is counted, as in the 2s bands of N, O and F, is left out, so its count can be short.", "Energies are from the valence-band top, and states are counted down to −12 eV. A shell may have gaps between its marks, so its centre is a mean and needn't be a level. Weight in a distant band can pull a mark far out, and the centre too.", "The shares of the highest filled and the lowest empty state are means over any states that are degenerate with them. Those within 0.3 eV can differ, since a flatter band nearby can outweigh that state.", "The rest of the states lies in shells that aren't named, such as most elements' outer s, or in no orbital, as between the atoms. Most metals' empty p shells aren't projected on, so their neighbours' counts and shares take in part of that weight.", "The empty d shell of Ca is projected on for the shares, and not for the counts.", "The d shell of Ca is wide enough to take in part of the neighbours' states, so its weight in the filled states can be too high.", "The remaining notes are on the crystal's structure and ground state.", "r²SCAN can choose the wrong magnetic order, or give one to a crystal that really has none."], "caution": "The crystal's structure or ground state is in some doubt; see the notes after the results.", "values": {"filled_shells": {"Fe 3d": {"electrons_per_atom": 6.3, "centre_eV": -2.99, "lower_mark_eV": -4.8, "upper_mark_eV": -0.7}, "N 2p": {"electrons_per_atom": 4.6, "centre_eV": -2.84, "lower_mark_eV": -4.8, "upper_mark_eV": -0.9}}, "shares_within_0.3_eV_of_the_valence_band_top_percent": {"N 2p": 43, "Fe 3d": 39, "Ca 3d": 12, "the rest": 6}, "shares_within_0.3_eV_of_the_conduction_band_bottom_percent": {"Ca 3d": 49, "Fe 3d": 13, "N 2p": 11, "the rest": 27}, "shares_of_the_highest_filled_state_percent": {"N 2p": 46, "Fe 3d": 34, "Ca 3d": 13, "the rest": 6}, "shares_of_the_lowest_empty_state_percent": {"Ca 3d": 56, "N 2p": 16, "Fe 3d": 3, "the rest": 25}}, "structure": {"cell": {"a": 6.488, "b": 4.857, "c": 10.064}, "sites": [["Ca", "4c", 0.0574, 0.25, 0.1879], ["Ca", "4c", 0.1502, 0.25, 0.5629], ["Fe", "4c", 0.2188, 0.25, 0.8505], ["N", "4c", 0.3016, 0.25, 0.0248], ["N", "4c", 0.4503, 0.25, 0.7302]], "relaxed_in": "r²SCAN", "starting_structure": "a calculated one from the Alexandria database"}, "ground_state": {"method": "r²SCAN", "program": "our DFT code", "energy_above_hull_meV_per_atom": 88, "magnetic_order": "antiferromagnetic"}, "notes_on_the_results": {"notes": ["The remaining notes are on the crystal's structure and ground state.", "The crystal lies 88 meV per atom above another structure of this formula, one from the Materials Project in space group C2/m.", "Without a U, the gap in r²SCAN of a compound with moments on an open d shell can be several times too narrow."]}, "run_times": {"this_property": ["Our DFT code, r²SCAN single point with density of states, 2 runs (40 atoms, 45 k-points, 324-point k-mesh for the density of states, spin-polarised): 8.6 to 8.9 min each on 16 vCPUs.", "Of these, the runs added for the analysis of the shells (methods run: r²SCAN) used 2.3 vCPU-hours.", "Of these, the runs added for the analysis of the band edges (methods run: r²SCAN) used 2.4 vCPU-hours.", "A calculation may also rest on runs that weren't added for it."]}}